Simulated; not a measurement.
{"formula": "AlZrSbO6", "space_group": "P4_2nm", "property": "relaxed structure and formation energy", "method": {"name": "r²SCAN", "program": "dft", "known_error": "On oxides and halides in our tests, it missed measured formation enthalpies by 0.07 eV per atom and volumes by 1% on average. Its competing phases and elements may have used one too. Put on one zero, their energies agreed within 0.13 meV per atom in nine of ten, but about one magnetic run in fifty ended in another state."}, "notes": ["A learned potential took the relaxation's first steps, and DFT finished it. No distortion of lower symmetry was looked for, except any that an order of spins or orbitals brings, so the crystal may be unstable against one.", "The values with spin–orbit coupling rest on a further run, with no atom moved. All the others leave it out.", "The hull is built from a list of measured and predicted phases of these elements, in the same method. Most of those were relaxed by a learned potential and then loosely by DFT, which in a few left the potential's cell as it was.", "In our tests the cohesive energies of 22 transition metals missed by 0.4 eV per atom on average, and a compound carries its elements' errors in proportion.", "A label such as O1 counts that element's sites, in the structure's order.", "Our list of phases has no other structure of this formula, so none was compared.", "The gap in r²SCAN is typically 20 to 30% too narrow, by our tests."], "structure": {"cell": {"a": 4.658, "c": 9.209}, "sites": [["Al", "2a", 0, 0, 0], ["Zr", "2a", 0, 0, 0.3315], ["Sb", "2a", 0, 0, 0.6663], ["O", "4c", 0.1839, 0.1839, 0.8373], ["O", "4c", 0.1973, 0.1973, 0.1557], ["O", "4c", 0.2049, 0.2049, 0.5073]], "relaxed_in": "r²SCAN", "before_relaxation": {"source": "a calculated one from the Alexandria database", "space_group": "P4_2nm", "cell": {"a": 4.716, "c": 9.309}, "sites": [["Al", "2a", 0, 0, 0], ["Zr", "2a", 0, 0, 0.3316], ["Sb", "2a", 0, 0, 0.6666], ["O", "4c", 0.1834, 0.1834, 0.8382], ["O", "4c", 0.1965, 0.1965, 0.1557], ["O", "4c", 0.2048, 0.2048, 0.5073]]}}, "values": {"formation_energy_eV_per_atom": -2.73, "energy_above_hull_meV_per_atom": 60, "cohesive_energy_eV_per_atom": 5.94, "band_gap_eV": 3.26, "gap_is_direct": true, "least_direct_gap_eV": 3.26, "density_g_per_cm3": 5.59, "volume_Å3_per_atom": 11.1, "magnetic_order": "none", "formation_energy_with_spin_orbit_eV_per_atom": -2.726, "band_gap_with_spin_orbit_eV": 3.26, "least_direct_gap_with_spin_orbit_eV": 3.26, "dimensions_of_bonding": 3, "is_polar": true, "nearest_neighbours_Å": {"Al–O": 1.93, "Sb–O": 1.99, "Zr–O": 2.08}, "neighbours": {"Al": "6 O (4 at 1.93 and 2 at 1.95 Å) [AlO₆ octahedron, angles 78 to 99°]", "Zr": "6 O (4 at 2.08 and 2 at 2.11 Å) [ZrO₆ octahedron, angles 77 to 101°]", "Sb": "6 O (4 at 1.99 and 2 at 2.00 Å) [SbO₆ octahedron, angles 75 to 100°]", "O1": "1 Al at 1.93 Å, 1 Sb at 1.99 Å and 1 Zr at 2.08 Å", "O2": "1 Al at 1.93 Å, 1 Sb at 2.00 Å and 1 Zr at 2.08 Å", "O3": "1 Al at 1.95 Å, 1 Sb at 1.99 Å and 1 Zr at 2.11 Å"}, "shortest_distances_of_other_pairs_Å": {"Al–Zr": 3.05, "Al–Sb": 3.07, "Zr–Sb": 3.08}, "lowest_mixture_of_other_formulas": [{"formula": "AlSbO4", "space_group": "I4_1md", "share_of_atoms": 0.667, "formation_energy_eV_per_atom": -2.314, "structure_is_from": "OQMD"}, {"formula": "ZrO2", "space_group": "P2_1/c", "share_of_atoms": 0.333, "formation_energy_eV_per_atom": -3.742, "structure_is_from": "the Materials Project"}], "energy_above_that_mixture_meV_per_atom": 60}, "notes_on_the_results": {"notes": ["Through its 6 O, Al shares edges with 1 Zr and 1 Sb, and corners with 4 Zr and 4 Sb. Through its 6 O, Zr shares edges with 1 Al and 1 Sb, and corners with 4 Al and 4 Sb. Through its 6 O, Sb shares edges with 1 Al and 1 Zr, and corners with 4 Al and 4 Zr.", "The formation energy is relative to fcc Al, ω-Zr (lower in r²SCAN than its usual form), rhombohedral Sb and O₂ molecules.", "No moments survive from a start with parallel spins.", "The band gap is direct, at Γ."]}, "run_times": {"relaxation_and_ground_state": ["The learned potential PET-MAD, first guess at the structure, which DFT may not use (18 atoms): 18 s on 4 vCPUs (AMD EPYC).", "r²SCAN single point, 3 runs (18 atoms): from 9 s (36 k-points) to 28 s (192 k-points) on 4 vCPUs (AMD EPYC), summing to 56 s.", "r²SCAN relaxation (18 atoms, 75 k-points, 5 steps): 21 s on 4 vCPUs (AMD EPYC).", "r²SCAN single point with band energies (18 atoms, 75 k-points, bands at 58 k-points): 10 s on 16 vCPUs (AMD EPYC).", "r²SCAN single point with band energies (18 atoms, 75 k-points, bands at 3 k-points): 11 s on 4 vCPUs (AMD EPYC).", "r²SCAN+SOC single point with band energies (18 atoms, 36 k-points, bands at 10 k-points): 13 s on 16 vCPUs (AMD EPYC).", "Together these used 13 vCPU-minutes."]}}